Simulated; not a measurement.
{"formula": "HfMn2", "space_group": "R-3m", "property": "magnetic ground state among collinear orders", "method": {"name": "r²SCAN", "program": "dft", "known_error": "On metals of V to Ni other than oxides and halides in our tests, it told rightly whether a magnet has a net moment or is an antiferromagnet in 82 of 96, made strong magnets' net moments 14% too large on average, and gave moments to 13 of 22 that have no magnetic order. Its competing phases and elements may have used any of our builds. Put on one zero, their energies agreed within 0.13 meV per atom in nine of ten, but about one magnetic run in fifty ended in another state."}, "notes": ["The moments are spins alone, and a site's is that within a sphere whose radius is about 0.4 of its atom's shortest bond.", "A label such as Mn2 counts that element's sites, in the structure's order.", "The values with spin–orbit coupling rest on a further run, with no atom moved and the spins started along c. All the others leave it out.", "The polarisation is averaged over about 0.1 eV.", "Moments that are too large can reverse the polarisation's sign, as they do in iron.", "In our tests r²SCAN made most magnetic metals' net moments too large, a few by over half. A weak moment can be several times too large, and even a large one may not be real."], "caution": "Some of these results are doubtful; see the notes after them.", "structure": {"cell": {"a": 5.185, "c": 12.025}, "sites": [["Hf", "6c", 0, 0, 0.3744], ["Mn", "3a", 0, 0, 0], ["Mn", "9d", 0.5, 0, 0.5]], "relaxed_in": "r²SCAN", "starting_structure": "a calculated one from the Open Quantum Materials Database"}, "values": {"magnetic_order": "ferrimagnetic", "kind_of_order_is_decided_in_this_method": true, "net_moment_μB_per_formula_unit": 2.14, "magnetisation_T": 0.53, "site_moments_μB": {"Hf": -0.43, "Mn2": 2.86, "Mn1": -2.81}, "spin_polarisation_at_fermi_level_percent": 34, "with_spin_orbit": {"sizes_of_spin_moments_μB": {"Hf": 0.43, "Mn": 2.84}, "net_spin_moment_μB_per_formula_unit": 2.16}, "without_it_on_the_same_k_points": {"sizes_of_spin_moments_μB": {"Hf": 0.43, "Mn": 2.84}, "net_spin_moment_μB_per_formula_unit": 2.14}, "list_of_orders": [{"order": "spins opposed in 2/3 of the Mn–Mn pairs at 2.55 Å and 2/3 at 4.41 Å", "energy_meV_per_magnetic_atom": -121}, {"order": "the ground state's order (spins opposed in half of the Mn–Mn pairs at 2.55 Å and half at 4.41 Å)", "energy_meV_per_magnetic_atom": -112}, {"order": "spins opposed in 2/3 of the Mn–Mn pairs at 2.55 Å and 1/3 at 4.41 Å", "energy_meV_per_magnetic_atom": -100}, {"order": "spins opposed in 1/3 of the Mn–Mn pairs at 2.55 Å and 2/3 at 4.41 Å", "energy_meV_per_magnetic_atom": -79}, {"order": "parallel spins on Mn with Hf opposed", "energy_meV_per_magnetic_atom": 0}]}, "ground_state": {"method": "r²SCAN", "program": "dft", "energy_above_hull_meV_per_atom": 40}, "notes_on_the_results": {"notes": ["By their coarse meshes of k-points, the list's energies can be several meV off.", "The crystal's relaxation began in space group Fd-3m with 6 atoms in the primitive cell, and didn't keep that symmetry.", "The crystal lies 40 meV per atom above another structure of this formula, a measured one (COD 1523075) in space group P6_3/mmc.", "Spins are opposed in all of the Mn1–Mn2 pairs at 2.50 Å and in none of the Mn2–Mn2 pairs at 2.59 Å.", "This is the lowest state found from 19 collinear starts. The list's distances and energies, per Mn, are from rougher runs with fewer k-points, on one structure from earlier in the search, far from the final one. With the two compared states relaxed and with the full k-points, this state lies 108 meV per Mn below the state whose large Mn spins are parallel. The order that is lowest in the list ends 11.8 meV per Mn above this one. The list leaves out further states, from +4.8 up."]}}